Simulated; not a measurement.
{"formula": "Ca2SiS4", "space_group": "Ama2", "property": "band gap under pressure", "method": {"name": "r²SCAN, from cells of slightly less and more volume with the shape and atoms relaxed, at 0 K", "program": "dft", "known_error": "In our tests of r²SCAN on nine mostly stiff crystals without moments, the gap's dE/d ln V was on average 1.0 eV from the measured one and its dE/dP 7 meV per GPa, though a soft crystal's error per GPa can be many times that."}, "notes": ["The remaining notes are on the crystal's structure and ground state.", "The gap in r²SCAN is typically 20 to 30% too narrow, by our tests."], "caution": "Some of these results are doubtful; see the notes after them.", "values": {"gap_slope_with_pressure_meV_per_GPa": -53.0, "gap_slope_with_log_volume_eV": 2.19, "least_direct_gap_slope_with_log_volume_eV": 0.2, "hydrostatic_bulk_modulus_GPa": 41.3}, "structure": {"cell": {"a": 9.447, "b": 9.845, "c": 6.836}, "sites": [["Ca", "4a", 0, 0, 0], ["Ca", "4b", 0.25, 0.1885, 0.4451], ["Si", "4b", 0.25, 0.2695, 0.9593], ["S", "4b", 0.25, 0.0787, 0.8093], ["S", "4b", 0.25, 0.4268, 0.7433], ["S", "8c", 0.0671, 0.2739, 0.1395]], "relaxed_in": "r²SCAN", "starting_structure": "a calculated one from the Open Quantum Materials Database"}, "ground_state": {"method": "r²SCAN", "program": "dft", "energy_above_hull_meV_per_atom": 38, "band_gap_eV": 3.55, "magnetic_order": "none"}, "notes_on_the_results": {"notes": ["With 2% less and more volume (steps of 0.02 in ln V), and the shape and atoms relaxed, the pressure changes by +0.87 and −0.78 GPa, which is a bulk modulus of 41.3 GPa. Each 1% of volume changes a by 0.37%, b by 0.42% and c by 0.21%.", "The r²SCAN gap changes by −45 meV when squeezed and by +43 meV when stretched, so dE/d ln V is 2.19 eV and dE/dP is −53.0 meV per GPa.", "The least direct gap changes by −5 meV when squeezed and by +3 meV when stretched, so its dE/d ln V is 0.20 eV and its dE/dP is −4.9 meV per GPa.", "A slope of under 1 eV in the volume is within the method's error, so even its sign is unsure.", "The remaining notes are on the crystal's structure and ground state.", "The crystal lies 38 meV per atom above another structure of this formula, one from the Materials Project in space group Pnma."]}, "run_times": {"this_property": ["r²SCAN relaxation in a fixed cell, 8 runs (14 atoms, 144 k-points): from 8 s (1 step) to 21 s (3 steps) on 16 vCPUs, summing to 1.8 min.", "r²SCAN single point with band energies, 3 runs (14 atoms, 32 k-points): from 7 s (bands at 53 k-points) to 12 s (bands at 51 k-points) on 16 vCPUs (Intel Xeon), summing to 29 s.", "Together these used 36 vCPU-minutes."]}}